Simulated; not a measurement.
{"step": "Si2H6* + I* → SiH3SiH2* + HI*", "covered_by": "I*, 6 in the cell, or 5.4 a nm²", "face": "Mo(321)", "about": "Part of a network of reactions for the thermal atomic layer deposition of Mo on itself. The slab was cut from the crystal at rev-vdW-DF2's lattice (a = 3.149 Å), and is 8.2 Å thick, with its lowest 45% of atoms held. It has narrow (110) terraces, between close-packed steps. In rev-vdW-DF2's tests of this slab with Cl, CO and an adatom, a finer k-mesh than the energies' moved an energy of adsorption by up to 0.02 eV (0.9%), a wider cell (where the site was the same) by 0.010 eV (0.5%), and more held layers by 0.007 eV (0.4%), where the percentages are of those energies' mean size.", "method": "Plane-wave PAW DFT in our DFT code. rev-vdW-DF2 made the structures and vibrations, from starts that learned potentials proposed, and r²SCAN+rVV10, optB88-vdW and RPBE are single points on those structures. optB88-vdW is close kin to rev-vdW-DF2, so their agreement shows little. RPBE has no dispersion, so it binds large fragments too weakly, to the slab and to each other. A star marks what is adsorbed. Energies are electronic, with no zero-point energy unless they say so. PET-MAD ran with D3 dispersion. The slab is Mo66, with its lowest 30 atoms held, in a cell of 1.11 nm² by 27.5 Å, with a dipole correction. Its k-mesh is 2×2 shifted for structures and 3×3 for energies, which are extrapolated from a Gaussian smearing of 0.2 eV. Each energy had a search for lower electronic states. rev-vdW-DF2's also tested for a magnet, and the other methods have spin only where it found one. In a bond or a structure the slab's atoms are marked (s) and the layer's (l), and z is from the slab's highest atom under the layer alone. Atoms count as bonded within 1.22 times the sum of their covalent radii plus 0.1 Å, and hollows of different stacking aren't told apart. Wavenumbers are with the slab held still, so by the reduced mass the stretch of a bond to one of its atoms is too low, by up to about half where that atom is much the lighter. The layer is held still too, so the stretch of a heavy atom's bond to one of its light atoms can be several times too low. The layer's copies are spectators, and whatever the equation names is added to them. Every structure has that same count, which stay whole on the slab but are arranged anew, and its energy is taken against the layer alone, as its own search arranged it, which needn't be the lowest way. What is added can squeeze the spectators into the rest of a small cell, which can cost more than on a wide face at this coverage. Only a metal atom that is added, bare or in a complex, may bond to spectators, and not if one of its ligands is their like. Any other bond to one counts as another species, and so as another step. Whether such a layer would form, or last at a process's temperature, isn't tested here. Each reactant and product is at its lowest found, in a cell of its own with the whole layer. But Si2H6* was sought by landing the free molecule, so a lower form may lie behind a barrier. A path may pass through such a form, and the values still count from the given one.", "the_layer_alone_in_rev-vdW-DF2": {"copies_by_their_bonds": {"I to 3 Mo": 3, "I to 2 Mo": 3}}, "search": "The learned potential PET-MAD began 36 scans and 80 guesses with the bonds half made, and refined the lowest.", "known_errors": ["Against 15 barriers of small molecules on Ru, Rh, Ir and NiAl, derived from measurements (three are those of functionals that match molecular beams, one of them RPBE), the mean absolute error was 0.41 eV (46% of the mean size) in rev-vdW-DF2, 0.50 (55%) in r²SCAN+rVV10, 0.35 (39%) in optB88-vdW and 0.16 (18%) in RPBE. On average rev-vdW-DF2 put the 7 from the gas 0.56 eV (77%) too low, the 5 splittings on the surface 0.29 eV (31%) too low and the 3 recombinations 0.28 eV (22%) too high. In rev-vdW-DF2, 29 differences between them of over 0.2 eV (0.87 on average) were 58% off, and 86% had the right sign. So rev-vdW-DF2 missed our pass mark (0.2 eV and 25%, with differences under 50% off and 85% right in sign). RPBE met it. Trends between faces are barely tested. No measured case had a halogen, a precursor or a large ligand, or was on Mo or a silicide.", "That check is of clean faces. Among spectators only two values were checked, water's binding among O on Ru and CO's barrier to burning among O on Rh (with 0.44 of a layer, against the measured 0.5), and the mean absolute error was 0.18 eV (20% of the mean size) in rev-vdW-DF2, 0.33 (37%) in r²SCAN+rVV10, 0.18 (21%) in optB88-vdW and 0.27 (30%) in RPBE. These are too few for a pass.", "A lower arrangement may exist. A fragment that is no step's reactant has seldom had such a start.", "Of 161 random states and tops on covered faces, a search twice as long from another seed found one lower by over 0.1 eV for 29 (18%), by 1.12 eV at most, and only a higher one for 25. It found one for 1 of the 2 that had none.", "In 14 random cases with no spin in the narrower cells, VASP's r²SCAN+rVV10 gave the saddles' heights over their two ends within 0.008 eV of this program's on average (1.0% of their mean size), and 0.04 eV at worst."], "outcome": "Its barrier is unknown, which doesn't show that the step is slow. The search with the potential found no path from these reactants to these products. That may mean that the layer leaves it no room or reacts with it, or only that the search failed.", "reaction_energy_eV": {"covered": {"rev-vdW-DF2": 0.37, "r²SCAN+rVV10": 0.38, "optB88-vdW": 0.35, "RPBE": -0.14, "range": "0.52 eV, 168% of their mean size (0.03 eV without RPBE)", "signs": "differ, but only by RPBE's"}, "clean": {"rev-vdW-DF2": 0.99, "r²SCAN+rVV10": 1.07, "optB88-vdW": 1.08, "RPBE": 1.04}}, "notes": ["HI* is bound differently on the clean face (I to 2 Mo), so the two faces' values are of unlike states."], "doubts": ["Some of these results are doubtful; see the notes after them."], "notes_on_the_results": {"doubts": ["In rev-vdW-DF2 3 of 6 starts of Si2H6* didn't stay as they were. The lowest of those became 2 SiH2* + 2 H*, 1.80 eV below the given state, which may be short-lived.", "On PET-MAD 25 of 56 starts of Si2H6* broke up, so it may split where it reaches the slab, as most of those starts put it in a ready hole in the layer. Its state is only the lowest that stayed whole.", "In rev-vdW-DF2 2 of 3 starts of Si2H6* on the clean face didn't stay as they were. The lowest of those became 2 SiH* + 4 H*, 3.87 eV below the given state, which may be short-lived.", "On PET-MAD 40 of 40 starts of Si2H6* on the clean face broke up, so it may split as it lands. Its state is only the lowest that stayed whole.", "In rev-vdW-DF2 2 of 3 starts of SiH3SiH2* didn't stay as they were. The lowest of those became SiH3* + SiH2*, 0.48 eV below the given state, which may be short-lived.", "In rev-vdW-DF2 4 of 6 starts of SiH3SiH2* on the clean face didn't stay as they were. The lowest of those became 2 SiH2* + H*, 0.03 eV below the given state, which may be short-lived."]}, "run_times": ["a search for a fragment's layers with the learned potential PET-MAD (78 atoms): 1,413 s on 16 vCPUs (AMD EPYC).", "anneals by molecular dynamics, and relaxations with a learned potential, and not DFT (72 atoms): 88 s on one shared H100.", "relaxations with a learned potential, and not DFT (72 atoms): 1 s on one shared H100.", "rev-vdW-DF2 relaxation of a slab in our DFT code, 4 runs (72 atoms): 96 to 113 s each on 16 vCPUs (AMD EPYC).", "rev-vdW-DF2 single point on a slab in our DFT code, with a search for lower electronic states (72 atoms): 505 s on 16 vCPUs (AMD EPYC).", "a search for a fragment's poses with the learned potential PET-MAD (74 atoms): 221 s on 16 vCPUs (AMD EPYC).", "a search for a fragment's poses among spectators with the learned potential PET-MAD (80 atoms): 741 s on 16 vCPUs (Intel Xeon).", "a search for a step's saddles with the learned potential PET-MAD (81 atoms): 910 s on 16 vCPUs (AMD EPYC)."]}